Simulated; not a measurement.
{"property": "core-level binding energies and their shifts (XPS)", "molecule": "SbMe3", "molecule_name": "trimethylantimony", "structure_from": "One conformer of a single free molecule, which r²SCAN+rVV10 in our DFT code relaxed from the learned potential OrbMol's. Some such vapours are largely dimers, and some of these compounds may never have been made.", "series": ["Core levels of compounds of Sb, as free molecules, changing the ligands", "Core levels of the compounds MMe3, as free molecules, changing the central atom M"], "definition": "A binding energy is the energy that takes one electron out of that atom's core shell, with the other electrons relaxed and the nuclei held, as in the main line of an X-ray photoelectron spectrum (XPS). It counts from the vacuum level. A shift is this line less the other, so that a positive one is a higher binding energy. Its initial-state part is the change in the depth of the shell's Kohn–Sham level without a hole, and its final-state part is the rest, which is negative where the hole is better screened. Satellites, multiplets and vibrations are left out.", "method": "Plane-wave PAW DFT in VASP 6.6.1, in r²SCAN, HSE06, RPBE and PBEsol, all on that one structure, with a cutoff of 450 eV, real-space projectors, Gaussian smearing of 0.05 eV and a cube 16 Å wide, with the Coulomb kernel cut off. The PAW files are Sb_d_GW, C and H. Each energy is the difference of two self-consistent total energies, with and without the hole (ΔSCF). The hole is spherical and has no spin, and the rest of the core is frozen. The runs have no spin. The electron leaves the molecule. With a hole the bands' fillings are held, with few or no empty bands, so VASP's warnings of too few bands and of their order are expected. The energy is minimised until a step gains under 3 meV, or for at most 40 steps (twice, if those still gain over 30), in PBEsol from the ground state's orbitals, and then in each other functional from the last one's. That aims at the state which grows out of the ground state, though where the hole pulls an empty level down, electrons can drift into it. Charges are Bader's, from critic2, and count the hole's own. They're only a rough guide to a shift, since a hole makes its atom's basin swell, and the border between two atoms of one element moves easily.", "scale": "The calculation gives only differences, so each functional is made to match one measured line of each element, which no shift depends on: Sb 3d5/2 at 528.2 eV from the Fermi level in antimony (as given by the X-Ray Data Booklet), with HSE06 made to match r²SCAN on SbH3 gas instead; C 1s at 290.84 eV in CH4 gas (as given by Wang and Chong, 2025). ", "known_errors": "Our lab check was on free molecules. r²SCAN missed 90 measured shifts between two gases or two atoms of one by 0.14 eV on average, or 7% of their mean size (HSE06 by 0.16 eV, RPBE by 0.21 eV and PBEsol by 0.17 eV), and by 0.8 at most, and had the right sign in 86 of the 86 of 0.2 eV or more. That met our own marks. It didn't cover all of this molecule's elements. The scale of Sb is set in a metallic crystal, and carries over to other materials less well. On such scales r²SCAN's binding energies of gases were off from measurements by -0.1 to +0.1 eV for Sn, -1.2 to -0.3 eV for Ti, -1.1 to -0.3 eV for Cr, +0.3 to +0.4 eV for Fe and +0.2 to +0.9 eV for Co (at most 0.3%), and no other element was tested. A distance between such a line and another element's has that error too, and shifts between like compounds should be surer. On the molecules by which we chose the PAW files, r²SCAN's shifts differed on average from those of all-electron PySCF, whose whole core relaxes, by 0.01 eV for Sb (0%; 3 molecules; 0.03 eV in the final-state part alone) and 0.05 eV for C (1%; 10 molecules; 0.03 eV in the final-state part alone). A line also depends on its structure: bonds 0.02 Å shorter moved one molecule's Hf 4f by 0.22 eV.", "second_code": "PySCF repeated the shifts on the same structures, also with a spherical hole that has no spin, but always in the line's own shell, and with the whole core relaxed. Its r²SCAN has all electrons, scalar relativity (X2C), and Dyall's triple-zeta basis, with its core functions on the hole's atom. That missed 84 of our check's measured shifts by 0.14 eV on average, or 7%, where VASP's r²SCAN missed them by 0.13.", "lines": [{"line": "Sb 3d5/2", "atom": "Sb1", "which_is": "Sb bonded to 3 C", "atoms_like_it_with_itself": 1, "bond_lengths_ang": {"C": [2.16, 2.16, 2.16]}, "binding_energy_eV": {"r²SCAN": 534.37, "HSE06": 534.38, "RPBE": 534.33, "PBEsol": 534.43}, "shifts": [{"from": "free SbH3's Sb bonded to 3 H", "eV": {"r²SCAN": -1.17, "HSE06": -1.15, "RPBE": -1.18, "PBEsol": -1.12}, "initial-state_part_in_r²SCAN_eV": -0.68, "final-state_part_in_r²SCAN_eV": -0.49}], "that_shift_in_PySCF": {"eV": {"r²SCAN": -1.16}}, "in_r²SCAN": {"bader_charge_without_and_with_the_hole_e": [1.07, 1.22]}}, {"line": "C 1s", "atom": "C2", "which_is": "C bonded to 3 H and Sb", "atoms_like_it_with_itself": 3, "bond_lengths_ang": {"H": [1.09, 1.09, 1.09], "Sb": [2.16]}, "binding_energy_eV": {"r²SCAN": 289.76, "HSE06": 289.79, "RPBE": 289.73, "PBEsol": 289.86}, "shifts": [{"from": "free CH4's C bonded to 4 H", "eV": {"r²SCAN": -1.08, "HSE06": -1.05, "RPBE": -1.11, "PBEsol": -0.98}, "initial-state_part_in_r²SCAN_eV": 0.26, "final-state_part_in_r²SCAN_eV": -1.34}], "that_shift_in_PySCF": {"eV": {"r²SCAN": -1.07}}, "in_r²SCAN": {"bader_charge_without_and_with_the_hole_e": [-0.38, -1.22]}}], "agreement_of_the_functionals": {"shifts_whose_sign_they_agree_on": 2, "shifts_whose_sign_they_disagree_on": 0, "their_mean_span": "0.09 eV, or 8% of the shifts' mean size"}, "structure": {"about": "In Å. The atoms with lines are numbered.", "atoms": ["Sb1 0.00 0.00 0.00", "C2 -1.29 -0.91 1.48", "H -0.71 -1.12 2.39", "H -1.70 -1.84 1.10", "H -2.11 -0.23 1.73", "C 0.86 1.42 1.39", "H 0.13 2.19 1.63", "H 1.73 1.89 0.95", "H 1.15 0.90 2.31", "C 1.58 -1.45 0.27", "H 1.78 -1.59 1.33", "H 1.29 -2.40 -0.18", "H 2.49 -1.10 -0.23"]}, "run_times": ["a molecule's ground state and core hole in PySCF, in r²SCAN, 2 runs (13 atoms): 113 to 121 s each on 16 vCPUs (AMD EPYC)."]}